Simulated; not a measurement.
{"formula": "MgZr2Ga2", "space_group": "P4/mbm", "property": "relaxed structure and formation energy", "method": {"name": "r²SCAN", "program": "our DFT code", "known_error": "On alloys and other crystals with few anions or none in our tests, it missed measured formation enthalpies by 0.05 eV per atom and volumes by 1.5% on average. Its competing phases and elements may have used any of our builds. Put on one zero, their energies agreed within 0.13 meV per atom in nine of ten, but about one magnetic run in fifty ended in another state."}, "notes": ["A learned potential took the relaxation's first steps, and DFT finished it. No distortion of lower symmetry was looked for, except any that an order of spins or orbitals brings, so the crystal may be unstable against one.", "The hull is built from a list of measured and predicted phases of these elements, in the same method. Most of those were relaxed by a learned potential and then loosely by DFT, which in a few left the potential's cell as it was.", "In our tests the cohesive energies of 22 transition metals missed by 0.4 eV per atom on average, and a compound carries its elements' errors in proportion.", "The states at the Fermi level are averaged over about 0.1 eV.", "The formation energy is relative to hcp Mg, ω-Zr (lower in r²SCAN than its usual form) and α-Ga.", "Our list of phases has no other structure of this formula, so none was compared."], "values": {"formation_energy_eV_per_atom": -0.571, "energy_above_hull_meV_per_atom": 8, "cohesive_energy_eV_per_atom": 4.33, "band_gap_eV": 0.0, "states_at_fermi_level_per_eV_per_atom": 0.32, "unenhanced_sommerfeld_coefficient_mJ_per_K2_per_mol_of_atoms": 0.75, "density_g_per_cm3": 5.96, "volume_Å3_per_atom": 19.3, "magnetic_order": "none", "dimensions_of_bonding": 3, "is_polar": false, "nearest_neighbours_Å": {"Ga–Ga": 2.47, "Zr–Ga": 2.77, "Mg–Ga": 2.81}, "neighbours": {"Mg": "4 Ga at 2.81 Å and 8 Zr at 3.24 Å [distorted cuboctahedron]", "Zr": "6 Ga (2 at 2.77 and 4 at 2.89 Å), 4 Mg at 3.24 Å and 5 Zr (1 at 3.56 and 4 at 3.69 Å)", "Ga": "1 Ga at 2.47 Å, 6 Zr (2 at 2.77 and 4 at 2.89 Å) and 2 Mg at 2.81 Å"}, "shortest_distances_of_other_pairs_Å": {"Mg–Mg": 3.84}, "lowest_mixture_of_other_formulas": [{"formula": "ZrGa", "space_group": "I4_1/amd", "share_of_atoms": 0.8, "formation_energy_eV_per_atom": -0.724, "structure_is_from": "the Materials Project"}, {"formula": "Mg", "share_of_atoms": 0.2}], "energy_above_that_mixture_meV_per_atom": 8}, "structure": {"cell": {"a": 7.091, "c": 3.837}, "sites": [["Mg", "2a", 0, 0, 0], ["Zr", "4h", 0.1773, 0.6773, 0.5], ["Ga", "4g", 0.3768, 0.8768, 0]], "relaxed_in": "r²SCAN", "before_relaxation": {"source": "a calculated one, made by putting other elements into a structure from the Materials Project or the Crystallography Open Database and relaxing it with the learned potential PET-OMat", "space_group": "P4/mbm", "cell": {"a": 7.084, "c": 3.888}, "sites": [["Mg", "2a", 0, 0, 0], ["Zr", "4h", 0.1764, 0.6764, 0.5], ["Ga", "4g", 0.3754, 0.8754, 0]]}}, "repeats": [{"of": "relaxation and ground state", "report": ["VASP relaxed MgZr₂Ga₂ again in r²SCAN, from our DFT code's structure but with its own starting spins, with VASP's own PAW files and energies of the elements. Our DFT code's values are in brackets.", "It has space group P4/mbm, with a = 7.100 Å (7.091 Å), c = 3.828 Å (3.837 Å), and no atom shifted by more than 0.002 Å within the cell.", "Formation energy: −0.575 eV per atom (−0.571).", "Volume: 19.29 Å³ per atom (19.30).", "Gap: 0.00 eV (0.00)."], "run_times": {"this_calculation": ["The learned potential PET-OMat, finite-difference Hessian to precondition DFT's relaxation (10 atoms): 13 s on 4 vCPUs (AMD EPYC)."]}}], "notes_on_the_results": {"notes": ["The relaxed crystal is itself among the listed phases, one from Alexandria.", "No lower state came from starting with parallel spins."]}, "run_times": {"relaxation_and_ground_state": ["The learned potential PET-MAD, first guess at the structure, which DFT may not use (10 atoms): 12 s on 4 vCPUs (AMD EPYC).", "Our DFT code, r²SCAN single point, 5 runs (10 atoms): from 5 s (160 k-points, light settings) to 17 s (448 k-points) on 4 vCPUs, summing to 50 s.", "Our DFT code, r²SCAN relaxation (10 atoms, 192 k-points, 5 steps): 9 s on 4 vCPUs (Intel Xeon 6975P-C).", "Our DFT code, r²SCAN single point with band energies (10 atoms, 224 k-points, bands at 138 k-points): 25 s on 4 vCPUs (Intel Xeon Platinum 8259CL).", "Together these used 6.4 vCPU-minutes."]}}